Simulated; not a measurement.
{"formula": "Li2CeCoH8", "space_group": "P-3m1", "property": "electric field gradients and quadrupole couplings", "method": {"name": "r²SCAN", "program": "dft", "known_error": "In our tests on 74 crystals, none a known magnet or with a U, 83 quadrupole couplings lay typically 10% from the measured ones, but small ones can be far off, and in four salts with nearly degenerate d orbitals Fe's Mössbauer splittings were mostly 1.6 to 3 times too large."}, "notes": ["The gradients are for atoms at rest. Vzz is the tensor's principal value of largest size. A coupling is the size of eQVzz/h, for the isotope's tabulated quadrupole moment Q (Stone, IAEA, INDC(NDS)-0833, 2021). A site's number counts its element's sites in the structure's order.", "Spin–orbit coupling is left out, which can move the gradients at and beside Ce. In our tests it moved some heavy elements' by next to nothing, and Bi's in Bi₂Se₃ by over half.", "The gradients are those of the magnetic state, whose order, uneven filling of the orbitals or slight distortion can give a site a gradient or an asymmetry that the structure's symmetry forbids. Where it makes a site's atoms differ, the largest is given. An NQR line leaves out the hyperfine field of that order, which would split it.", "Our tests had no ²H.", "The remaining notes are on the crystal's structure and ground state.", "r²SCAN leaves the 4f electron of trivalent Ce at the Fermi level, which can make an insulator a metal. A partly filled 4f shell has several states in r²SCAN, and a calculation can end in one that is up to 0.1 eV per atom above the lowest.", "Beside the open 4f shell of trivalent Ce, Eu or Yb, the gap in r²SCAN usually opens at the 4f levels, and was 4 to 8 times too narrow in our tests on five oxides.", "r²SCAN can choose the wrong magnetic order, or give one to a crystal that really has none."], "caution": "The crystal's structure or ground state is in some doubt; see the notes after the results.", "values": {"sites": {"Li": {"Vzz_1e21_V_per_m2": 0.033, "asymmetry": 0.0, "isotope": "7Li", "quadrupole_coupling_size_MHz": 0.032, "highest_NQR_line_MHz": 0.016}, "Ce": {"Vzz_1e21_V_per_m2": null}, "Co": {"Vzz_1e21_V_per_m2": 2.14, "asymmetry": 0.0, "Vzz_axis": "along c", "isotope": "59Co", "quadrupole_coupling_size_MHz": 21.7, "highest_NQR_line_MHz": 4.65}, "H1": {"Vzz_1e21_V_per_m2": -0.077, "asymmetry": 0.0, "isotope": "2H", "quadrupole_coupling_size_MHz": 0.0053, "highest_NQR_line_MHz": 0.004}, "H2": {"Vzz_1e21_V_per_m2": 1.0, "asymmetry": 0.31, "isotope": "2H", "quadrupole_coupling_size_MHz": 0.069, "highest_NQR_line_MHz": 0.057}}}, "structure": {"cell": {"a": 4.374, "c": 6.072}, "sites": [["Li", "2d", "1/3", "2/3", 0.3943], ["Ce", "1a", 0, 0, 0], ["Co", "1b", 0, 0, 0.5], ["H", "2d", "1/3", "2/3", 0.0621], ["H", "6i", 0.1613, 0.8387, 0.648]], "relaxed_in": "r²SCAN", "starting_structure": "a calculated one from the Alexandria database"}, "ground_state": {"method": "r²SCAN", "program": "dft", "energy_above_hull_meV_per_atom": 0, "magnetic_order": "ferromagnetic", "kind_of_order_is_decided_in_this_method": false}, "notes_on_the_results": {"notes": ["In 10²¹ V/m², Vzz comes out as −14.9 (asymmetry 0.00) at Ce. That isn't given as a value, since the f shell may be partly filled, and this calculation can't be relied on for which of its orbitals are filled.", "By Löwdin's projections, Co's d orbitals hold 7.96 electrons, and dxy + dx²−y² − (dxz + dyz)/2 − dz² is +0.16, with z along the axis of Vzz. These counts move charge from anions to cations, so they compare only between sites with like neighbours, and to about 0.03 electron. A positive imbalance makes Vzz more positive, but uneven p orbitals, which aren't counted, often outweigh it.", "The remaining notes are on the crystal's structure and ground state.", "The magnetic order is undecided, since the lowest states are too close to rank with confidence.", "The magnetic order is in doubt, since the runs that ranked the orders may have filled the orbitals differently."]}, "run_times": {"this_property": ["r²SCAN single point with electric field gradients (12 atoms, 972 k-points, spin-polarised): 30 s on 16 vCPUs (Intel Xeon).", "r²SCAN single point (12 atoms, 972 k-points, spin-polarised): 33 s on 16 vCPUs (Intel Xeon).", "Together these used 17 vCPU-minutes."]}}